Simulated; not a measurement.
{"material": "amorphous Hf₀.₈Ge₀.₂O₂ on Si₃Ge", "family": "amorphous insulators on silicon, germanium and other cubic channels", "design": {"channel": "Si3Ge", "host": "Hf", "guest": "Ge", "share": 0.2, "nitrogen": 0}, "what": "one cell of amorphous Hf₀.₈Ge₀.₂O₂", "formula": "Hf28Ge7O70", "method": "Quenched from the melt with the learned potential PET-MAD, which also gave the vibrations, and relaxed with its cell in r²SCAN (our DFT code). The gap with vibrations is from one snapshot, so its difference from the gap at rest is noisy. A gap is at Γ. It passes over one filled level for every 20 anions, and up to as many empty ones that are spread over fewer than ten atoms. The optical permittivity is from r²SCAN in VASP.", "check_against_measurements": {"summary": "This method failed its check, against internal photoemission from one group on 12 channels and photoemission from seven groups on silicon. Between channels, a change in the insulator's conduction edge over the channel's valence edge was 0.68 eV off (root mean square), where 0.5 was allowed and predicting no change gives 0.70. A change of insulator was 0.69 eV off for electrons, against 0.64, and 0.87 for holes, against 0.92. Without silica, both were about twice as far off as predicting no change. Against internal photoemission, the conduction edges of insulators other than silica lay 0.5 eV too low on silicon, on average, and 0.5 eV too high on germanium. Barriers for holes were 0.7 eV too high on average, and Al₂O₃'s and HfO₂'s on silicon 0.9 to 2.3 eV too high. Nine of the alloy channels weren't compared, SiGe among them. The channel's gap, which the barrier for electrons subtracts, is unchecked, as are the density, the permittivity and the bonds.", "properties": {}}, "caveats": ["By our own rule, a cell is partly crystallised if its cations' strongest Bragg peak is over half a perfect crystal's. Glassy ones have 0.15 to 0.4 of it, and some lie between.", "The hybrid's gaps of these glasses can miss those of real films by about 2 eV either way. Silica's is 9.9 eV against a measured 8.9 (Afanas'ev and Stesmans, 2000)."], "quench_ps": 14.4, "partly_crystallised": false, "density_g_cm3": 8.478, "optical_permittivity_zz": 4.028, "gap_ev": {"r2scan": 4.505, "hse06": 5.609, "dielectric_dependent_pbe0": 6.345, "dielectric_dependent_pbe0_with_vibrations": 6.028}, "cations": {"Ge": {"anions_around": 4.429, "median_bond_angstrom": 1.784}, "Hf": {"anions_around": 6.786, "median_bond_angstrom": 2.117}}, "largest_force_left_ev_angstrom": 0.05, "structure_from_learned_potential": {"lattice_angstrom": [[10.914, 0.0, 0.0], [0.0, 10.914, 0.0], [0.0, 0.0, 10.914]], "sites_fractional": [["Ge", 0.6613, 0.0828, 0.0265], ["O", 0.0019, 0.4567, 0.4454], ["O", 0.3838, 0.4825, 0.5132], ["Hf", 0.2179, 0.1219, 0.4221], ["O", 0.8736, 0.6559, 0.3648], ["O", 0.0407, 0.7635, 0.4878], ["O", 0.3102, 0.9585, 0.1617], ["O", 0.844, 0.7817, 0.0133], ["O", 0.7116, 0.4221, 0.9681], ["O", 0.3359, 0.7263, 0.7617], ["O", 0.7399, 0.9689, 0.112], ["O", 0.921, 0.5602, 0.8883], ["O", 0.0669, 0.6722, 0.2137], ["O", 0.2758, 0.4674, 0.8649], ["Hf", 0.2014, 0.7994, 0.1453], ["Ge", 0.7218, 0.2462, 0.3938], ["Hf", 0.5467, 0.7198, 0.1069], ["O", 0.3836, 0.6641, 0.1713], ["Ge", 0.8509, 0.1135, 0.6056], ["Hf", 0.589, 0.365, 0.1155], ["O", 0.9458, 0.4161, 0.6813], ["Hf", 0.0834, 0.6033, 0.3872], ["Hf", 0.3415, 0.2807, 0.8483], ["O", 0.9765, 0.1665, 0.6877], ["O", 0.9447, 0.1138, 0.1089], ["O", 0.1259, 0.9662, 0.3741], ["O", 0.1235, 0.615, 0.7574], ["Hf", 0.0559, 0.3123, 0.5437], ["O", 0.8915, 0.9644, 0.5657], ["O", 0.2931, 0.1793, 0.0166], ["O", 0.4844, 0.3478, 0.9561], ["O", 0.6701, 0.6422, 0.865], ["Hf", 0.3739, 0.0159, 0.9759], ["Hf", 0.5568, 0.4391, 0.5522], ["O", 0.2337, 0.5141, 0.3041], ["Hf", 0.3034, 0.5498, 0.6725], ["O", 0.742, 0.4871, 0.4877], ["O", 0.4176, 0.4029, 0.1798], ["O", 0.712, 0.3628, 0.2778], ["Hf", 0.3728, 0.6185, 0.3778], ["Ge", 0.8227, 0.4997, 0.6249], ["O", 0.5473, 0.0322, 0.3717], ["Ge", 0.4352, 0.0242, 0.2462], ["Hf", 0.1691, 0.7776, 0.8294], ["Hf", 0.9799, 0.0583, 0.2849], ["Hf", 0.9019, 0.7428, 0.1855], ["O", 0.8603, 0.5471, 0.1477], ["Hf", 0.7221, 0.5542, 0.3057], ["O", 0.151, 0.2683, 0.8461], ["O", 0.7076, 0.847, 0.7802], ["Hf", 0.262, 0.3289, 0.2477], ["Hf", 0.8626, 0.7991, 0.4995], ["Hf", 0.2149, 0.8393, 0.496], ["Hf", 0.3135, 0.5288, 0.0441], ["O", 0.8428, 0.6626, 0.6447], ["O", 0.031, 0.8874, 0.1313], ["O", 0.1927, 0.168, 0.5981], ["O", 0.8283, 0.2532, 0.5202], ["O", 0.1881, 0.3902, 0.0859], ["O", 0.7069, 0.74, 0.2228], ["O", 0.6946, 0.4353, 0.7022], ["O", 0.7768, 0.0486, 0.8967], ["O", 0.0184, 0.1648, 0.4262], ["O", 0.5557, 0.5685, 0.3902], ["O", 0.4141, 0.7683, 0.497], ["O", 0.9721, 0.3543, 0.9762], ["O", 0.1767, 0.4098, 0.6569], ["O", 0.5062, 0.5887, 0.6964], ["Hf", 0.6888, 0.9289, 0.2903], ["O", 0.2038, 0.3097, 0.4197], ["O", 0.516, 0.921, 0.7046], ["O", 0.6774, 0.8487, 0.466], ["O", 0.5187, 0.8657, 0.2294], ["O", 0.0612, 0.0664, 0.9174], ["O", 0.2396, 0.8911, 0.9585], ["O", 0.6143, 0.5455, 0.1487], ["O", 0.5554, 0.0717, 0.8937], ["O", 0.1332, 0.1825, 0.2188], ["O", 0.1696, 0.9039, 0.6813], ["O", 0.1979, 0.6688, 0.0057], ["O", 0.4558, 0.3654, 0.7198], ["O", 0.9859, 0.8423, 0.8436], ["O", 0.3353, 0.9897, 0.4914], ["Hf", 0.5749, 0.4742, 0.8421], ["Hf", 0.0758, 0.4455, 0.817], ["O", 0.2478, 0.7639, 0.3269], ["O", 0.7796, 0.1064, 0.3308], ["O", 0.3597, 0.1624, 0.3011], ["O", 0.4678, 0.5992, 0.9527], ["Hf", 0.8383, 0.7229, 0.8374], ["O", 0.5842, 0.2797, 0.4693], ["Hf", 0.1423, 0.078, 0.7459], ["Hf", 0.0959, 0.2153, 0.0345], ["Hf", 0.5196, 0.749, 0.8059], ["Ge", 0.8608, 0.4671, 0.0088], ["O", 0.3226, 0.0954, 0.8048], ["O", 0.5076, 0.0777, 0.1094], ["O", 0.6966, 0.2214, 0.0865], ["O", 0.6966, 0.0931, 0.6565], ["Ge", 0.6557, 0.0006, 0.781], ["O", 0.5004, 0.8404, 0.9677], ["O", 0.878, 0.8895, 0.3172], ["Hf", 0.5059, 0.9176, 0.5215], ["Hf", 0.9226, 0.9661, 0.9895], ["O", 0.225, 0.6404, 0.5211]]}, "structure_after_r2scan": {"lattice_angstrom": [[10.91, 0.025, 0.002], [0.025, 10.917, -0.027], [0.002, -0.027, 10.896]], "sites_fractional": [["Ge", 0.6594, 0.0808, 0.0269], ["O", 0.001, 0.4597, 0.4504], ["O", 0.3839, 0.4828, 0.5141], ["Hf", 0.2182, 0.1214, 0.4201], ["O", 0.8744, 0.6567, 0.3643], ["O", 0.0405, 0.7658, 0.4869], ["O", 0.3099, 0.9569, 0.1628], ["O", 0.8439, 0.7826, 0.0126], ["O", 0.7112, 0.4207, 0.9687], ["O", 0.3355, 0.728, 0.7594], ["O", 0.7381, 0.9679, 0.1134], ["O", 0.9196, 0.5594, 0.8889], ["O", 0.0666, 0.6734, 0.2133], ["O", 0.2769, 0.4674, 0.863], ["Hf", 0.201, 0.7984, 0.1457], ["Ge", 0.7225, 0.2477, 0.3934], ["Hf", 0.547, 0.7198, 0.1066], ["O", 0.3843, 0.6632, 0.1705], ["Ge", 0.8507, 0.1154, 0.6058], ["Hf", 0.5883, 0.3655, 0.1179], ["O", 0.9465, 0.4145, 0.6832], ["Hf", 0.082, 0.6041, 0.3872], ["Hf", 0.3432, 0.2806, 0.8477], ["O", 0.9775, 0.1675, 0.6865], ["O", 0.9448, 0.1141, 0.108], ["O", 0.1256, 0.9661, 0.373], ["O", 0.123, 0.615, 0.7596], ["Hf", 0.0574, 0.3122, 0.5438], ["O", 0.8887, 0.9651, 0.5663], ["O", 0.2933, 0.1788, 0.0172], ["O", 0.4795, 0.3532, 0.9601], ["O", 0.6704, 0.6424, 0.8656], ["Hf", 0.3725, 0.0144, 0.9763], ["Hf", 0.558, 0.441, 0.5521], ["O", 0.2317, 0.5135, 0.3049], ["Hf", 0.3018, 0.5509, 0.6721], ["O", 0.7423, 0.4895, 0.4871], ["O", 0.4185, 0.4039, 0.1854], ["O", 0.7154, 0.3638, 0.2773], ["Hf", 0.3725, 0.6164, 0.3771], ["Ge", 0.8252, 0.4988, 0.6237], ["O", 0.5481, 0.0329, 0.3722], ["Ge", 0.4352, 0.0223, 0.2473], ["Hf", 0.1693, 0.7781, 0.8288], ["Hf", 0.9796, 0.0587, 0.2843], ["Hf", 0.9017, 0.7441, 0.1846], ["O", 0.8605, 0.5472, 0.1478], ["Hf", 0.723, 0.5557, 0.3061], ["O", 0.152, 0.2685, 0.8459], ["O", 0.7073, 0.8462, 0.779], ["Hf", 0.2622, 0.3285, 0.2471], ["Hf", 0.8622, 0.799, 0.5004], ["Hf", 0.2142, 0.8394, 0.4953], ["Hf", 0.3159, 0.5279, 0.0421], ["O", 0.8456, 0.6619, 0.6449], ["O", 0.0301, 0.8882, 0.1313], ["O", 0.1938, 0.1675, 0.5966], ["O", 0.8274, 0.2548, 0.5208], ["O", 0.1909, 0.3901, 0.0844], ["O", 0.707, 0.74, 0.2227], ["O", 0.6963, 0.4377, 0.7017], ["O", 0.7756, 0.0468, 0.8973], ["O", 0.0184, 0.1656, 0.4251], ["O", 0.5557, 0.5683, 0.3904], ["O", 0.4148, 0.7659, 0.4969], ["O", 0.9727, 0.3544, 0.9778], ["O", 0.178, 0.4091, 0.6575], ["O", 0.5046, 0.5867, 0.6978], ["Hf", 0.6893, 0.9293, 0.2917], ["O", 0.2024, 0.3095, 0.4185], ["O", 0.5161, 0.9211, 0.7027], ["O", 0.6774, 0.8472, 0.4664], ["O", 0.5184, 0.8647, 0.2317], ["O", 0.0622, 0.0661, 0.9161], ["O", 0.2388, 0.8897, 0.9597], ["O", 0.6136, 0.5458, 0.1487], ["O", 0.554, 0.0706, 0.8932], ["O", 0.1331, 0.1829, 0.2181], ["O", 0.1692, 0.904, 0.6809], ["O", 0.1992, 0.6675, 0.006], ["O", 0.4602, 0.3618, 0.7217], ["O", 0.986, 0.8416, 0.8432], ["O", 0.3355, 0.988, 0.4878], ["Hf", 0.5756, 0.4735, 0.8428], ["Hf", 0.0761, 0.4455, 0.8181], ["O", 0.2477, 0.7619, 0.3269], ["O", 0.7793, 0.1069, 0.3317], ["O", 0.3601, 0.1622, 0.3008], ["O", 0.468, 0.6008, 0.9506], ["Hf", 0.838, 0.7227, 0.8374], ["O", 0.5836, 0.2818, 0.4664], ["Hf", 0.1434, 0.0789, 0.7448], ["Hf", 0.0959, 0.215, 0.0334], ["Hf", 0.52, 0.7489, 0.8049], ["Ge", 0.8599, 0.4664, 0.0089], ["O", 0.3225, 0.0946, 0.8052], ["O", 0.5059, 0.076, 0.1098], ["O", 0.6929, 0.2204, 0.0864], ["O", 0.6972, 0.096, 0.6584], ["Ge", 0.6553, 0.0005, 0.78], ["O", 0.4991, 0.8401, 0.9675], ["O", 0.8779, 0.8899, 0.3178], ["Hf", 0.5051, 0.9154, 0.5194], ["Hf", 0.9239, 0.9668, 0.9885], ["O", 0.2237, 0.6414, 0.5212]]}, "run_times": ["r²SCAN and HSE06 on the channel's crystal in our DFT code (8 atoms): 120 s on 16 vCPUs (Intel Xeon).", "melt, quench and vibrations of the glass with PET-MAD, 6 runs (105 atoms): 1,122 to 1,193 s each on 4 vCPUs (Intel Xeon).", "r²SCAN relaxation of the glass in our DFT code, 6 runs (105 atoms): 299 to 1,637 s each on 16 vCPUs (Intel Xeon).", "levels of the glass in our DFT code, once with HSE06 and twice with dielectric-dependent PBE0, 6 runs (105 atoms): 559 to 3,301 s each on 16 vCPUs (Intel Xeon).", "melt and quench of the insulator on the channel with PET-MAD, 10 runs (224 atoms): 537 to 1,112 s each on 16 vCPUs (AMD EPYC, Intel Xeon).", "r²SCAN relaxation of the stack in our DFT code, 10 runs (224 atoms): 245 to 516 s each on 16 vCPUs (AMD EPYC, Intel Xeon)."]}